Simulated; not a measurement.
{"formula": "K2AgAcF8", "space_group": "P-1", "property": "band gap", "method": {"name": "HSE06, without phonons or spin–orbit coupling, but for the values that name the coupling", "program": "dft", "known_error": "In our one test on a compound with trivalent Cu, Ag or Au, the mixed-valent AgO, HSE06's gap was a few tenths of an eV narrower than the measured one, though it often overstates other metals' gaps between d levels."}, "notes": ["If this gap lies between the filled and the empty d levels of Ag, excitations within that shell can absorb light far below it.", "The change that spin–orbit coupling makes to the gap is from HSE06 made self-consistent with it.", "Coordinates of k are in the reciprocal axes of the conventional cell."], "values": {"band_gap_eV": 2.94, "gap_type": "indirect, but nearly direct", "valence_top_at": "zone-boundary point k = (0.5, 0, 0)", "conduction_bottom_at": "zone-boundary point k = (0.5, 0.5, 0)", "least_direct_gap_eV": 2.96, "least_direct_gap_at": "zone-boundary point k = (0.5, 0, 0)", "band_gap_with_spin_orbit_eV": 2.85, "least_direct_gap_with_spin_orbit_eV": 2.87}, "structure": {"cell": {"a": 4.214, "b": 6.09, "c": 8.225, "alpha": 83.73, "beta": 88.45, "gamma": 85.52}, "sites": [["K", "2i", 0.4931, 0.4901, 0.7617], ["Ag", "1a", 0, 0, 0], ["Ac", "1b", 0, 0, 0.5], ["F", "2i", 0.0353, 0.2703, 0.2676], ["F", "2i", 0.0487, 0.1713, 0.7877], ["F", "2i", 0.3799, 0.8094, 0.9729], ["F", "2i", 0.4886, 0.2216, 0.5294]], "relaxed_in": "r²SCAN", "starting_structure": "a calculated one from the Alexandria database"}, "ground_state": {"method": "r²SCAN", "program": "dft", "energy_above_hull_meV_per_atom": 73, "band_gap_eV": 1.55, "band_gap_with_spin_orbit_eV": 1.48, "magnetic_order": "none"}, "notes_on_the_results": {"notes": ["In hindsight, the test on AgO probably shows no error of HSE06's."]}, "run_times": {"this_property": ["HSE06 single point with band energies, 2 runs (12 atoms): 8 s (20 k-points, bands at 3 k-points) and 15 s (48 k-points, bands at 7 k-points) on 16 vCPUs (AMD EPYC).", "HSE06+SOC single point with band energies (12 atoms, 20 k-points, bands at 3 k-points): 4.0 min on 32 vCPUs (AMD EPYC).", "Together these used 2.2 vCPU-hours."]}}